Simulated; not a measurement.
{"formula": "Pd2Ge", "space_group": "Pnma", "property": "relaxed structure and formation energy", "method": {"name": "r²SCAN", "program": "dft", "known_error": "On alloys and other crystals with few anions or none in our tests, it missed measured formation enthalpies by 0.05 eV per atom and volumes by 1.5% on average. Its competing phases and elements may have used one too. Put on one zero, their energies agreed within 0.13 meV per atom in nine of ten, but about one magnetic run in fifty ended in another state."}, "notes": ["A learned potential took the relaxation's first steps, and DFT finished it. No distortion of lower symmetry was looked for, except any that an order of spins or orbitals brings, so the crystal may be unstable against one.", "The hull is built from a list of measured and predicted phases of these elements, in the same method. Most of those were relaxed by a learned potential and then loosely by DFT, which in a few left the potential's cell as it was.", "In our tests the cohesive energies of 22 transition metals missed by 0.4 eV per atom on average, and a compound carries its elements' errors in proportion.", "The states at the Fermi level are averaged over about 0.1 eV.", "A label such as Pd1 counts that element's sites, in the structure's order.", "The formation energy is relative to fcc Pd (ferromagnetic in r²SCAN, unlike the real metal; the moments lower it by about 10 meV per atom) and diamond Ge."], "structure": {"cell": {"a": 6.465, "b": 3.739, "c": 7.533}, "sites": [["Pd", "4c", 0.0336, 0.25, 0.1603], ["Pd", "4c", 0.1378, 0.25, 0.5705], ["Ge", "4c", 0.2497, 0.25, 0.8751]], "relaxed_in": "r²SCAN", "before_relaxation": {"source": "a calculated one from the Alexandria database", "space_group": "Pnma", "cell": {"a": 6.438, "b": 3.811, "c": 7.605}, "sites": [["Pd", "4c", 0.0345, 0.25, 0.163], ["Pd", "4c", 0.1395, 0.25, 0.5686], ["Ge", "4c", 0.2479, 0.25, 0.875]]}}, "values": {"formation_energy_eV_per_atom": -0.51, "energy_above_hull_meV_per_atom": 11, "cohesive_energy_eV_per_atom": 4.54, "band_gap_eV": 0.0, "states_at_fermi_level_per_eV_per_atom": 0.19, "unenhanced_sommerfeld_coefficient_mJ_per_K2_per_mol_of_atoms": 0.46, "density_g_per_cm3": 10.41, "volume_Å3_per_atom": 15.17, "magnetic_order": "none", "dimensions_of_bonding": 3, "is_polar": false, "nearest_neighbours_Å": {"Pd–Ge": 2.41}, "neighbours": {"Pd1": "5 Ge (1 at 2.56, 2 at 2.63 and 2 at 2.84 Å) and 8 Pd at 2.91 to 3.16 Å", "Pd2": "4 Ge (1 at 2.41, 2 at 2.49 and 1 at 2.54 Å) and 8 Pd at 2.79 to 3.16 Å [distorted cuboctahedron]", "Ge": "9 Pd at 2.41 to 2.84 Å"}, "shortest_distances_of_other_pairs_Å": {"Ge–Ge": 3.74}, "lowest_mixture_of_other_formulas": [{"formula": "Pd21Ge8", "space_group": "I4_1/a", "share_of_atoms": 0.537, "formation_energy_eV_per_atom": -0.468, "structure_is_from": "the Materials Project"}, {"formula": "Pd3Ge2", "space_group": "Pnma", "share_of_atoms": 0.463, "formation_energy_eV_per_atom": -0.445, "structure_is_by_analogy": true}], "energy_above_that_mixture_meV_per_atom": -53}, "measured": ["Measured on GePd2 (Fe2P type, P-62m): density 10.69 g/cm³ (X-ray density)."], "notes_on_the_results": {"notes": ["The crystal lies 11 meV per atom above another structure of this formula, one from the Materials Project in space group P-62m. That structure has a formation energy of −0.522 eV per atom and 15.0 Å³ per atom, and is listed with 9 atoms in its primitive cell. On its own mesh of k-points, that structure's gap is zero in r²SCAN. The Materials Project or the COD lists a sample in that space group.", "The relaxed crystal is itself among the listed phases, one built by analogy with a form of Pd₂Sn.", "No lower state came from starting with parallel spins.", "Its electrons could fill whole bands, but these overlap the next by at least 1.02 eV."]}, "run_times": {"relaxation_and_ground_state": ["The learned potential PET-MAD, first guess at the structure, which DFT may not use (12 atoms): 14 s on 4 vCPUs (AMD EPYC).", "r²SCAN single point, 5 runs (12 atoms): from 12 s (168 k-points, light settings) to 34 s (480 k-points) on 4 vCPUs (AMD EPYC), summing to 1.7 min.", "r²SCAN relaxation, 2 runs (12 atoms): 19 s (224 k-points, 7 steps) and 23 s (480 k-points, 5 steps) on 16 vCPUs (AMD EPYC).", "r²SCAN single point with band energies (12 atoms, 270 k-points, bands at 230 k-points): 17 s on 16 vCPUs (AMD EPYC).", "Together these used 24 vCPU-minutes."]}}